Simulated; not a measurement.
{"formula": "AgZnPS4", "space_group": "Pna2_1", "property": "Seebeck coefficient against doping and temperature", "of": {"carriers": "electrons"}, "method": {"name": "Boltzmann equation at a constant relaxation time, on r²SCAN's bands with spin–orbit coupling", "program": "The DFT code and BoltzTraP2 26.3.1", "known_error": "In our only tests with gaps over 1 eV in r²SCAN, on three oxides and TiCoSb, whose gaps reach 2.2 eV, it fell short of all 14 measured coefficients, typically by a third. Our checks add no k-points between the lines that a note describes, so a value can occasionally be off by several times what they show, above all where many bands cross near an edge, as in a supercell."}, "notes": ["Each mass is that of one parabolic band with as many electrons and the same conductivity or Seebeck coefficient.", "The values without an axis are for grains of all orientations side by side.", "While one sign of carrier conducts, the coefficient depends on how the relaxation time changes with energy, and not on its length. The second set of values has scattering in proportion to the density of states, which in doped crystals missed measurements by more, nearly always falling short, and sometimes had the wrong sign.", "The highest power factor is sought among the dopings of 10¹⁷ to 10²¹ per cm³ that give the coefficient the carriers' own sign, and leave the Fermi level within 0.5 eV of the gap.", "Doping only moves the Fermi level in the static crystal's bands, which is crude at 10²¹ per cm³. Phonon drag and polarons are left out, and whether the crystal can be so doped or so heated isn't calculated.", "The remaining notes are on the crystal's structure and ground state.", "r²SCAN puts Cu's and Ag's filled d levels too high, so such a compound's gap is typically 0.6 to 1.1 eV too narrow, and can close."], "structure": {"cell": {"a": 12.589, "b": 7.609, "c": 6.117}, "sites": [["Ag", "4a", 0.0731, 0.2195, 0], ["Zn", "4a", 0.1589, 0.4846, 0.4966], ["P", "4a", 0.0952, 0.7314, 0.9945], ["S", "4a", 0.0624, 0.2326, 0.4133], ["S", "4a", 0.113, 0.7482, 0.3295], ["S", "4a", 0.168, 0.9465, 0.8549], ["S", "4a", 0.1696, 0.5099, 0.881]], "relaxed_in": "r²SCAN", "starting_structure": "a measured one from the Crystallography Open Database"}, "values": {"net_doping_per_cm3": [1e+18, 1e+19, 1e+20, 1e+21], "seebeck_coefficient_microvolt_per_K": {"300 K": [-574, -377, -194, -68], "600 K": [-677, -479, -286, -115], "900 K": [-728, -530, -333, -146]}, "seebeck_coefficient_with_scattering_by_density_of_states_microvolt_per_K": {"300 K": [-510, -314, -134, -26], "600 K": [-606, -409, -216, -60], "900 K": [-663, -465, -270, -94]}, "seebeck_coefficient_by_axis_microvolt_per_K": {"a": {"300 K": [-571, -374, -187, null], "600 K": [-659, -461, -266, -95], "900 K": [-709, -510, -314, -130]}, "b": {"300 K": [-573, -376, -192, -71], "600 K": [-676, -478, -284, -112], "900 K": [-724, -526, -329, -140]}, "c": {"300 K": [-579, -382, -202, -79], "600 K": [-694, -496, -303, -131], "900 K": [-746, -548, -351, -163]}}, "conductivity_over_relaxation_time_1e18_per_ohm_m_s": {"300 K": [0.024, 0.23, 2.3, 19], "600 K": [0.02, 0.2, 1.9, 16], "900 K": [0.017, 0.17, 1.6, 14]}, "conductivity_over_relaxation_time_by_axis_1e18_per_ohm_m_s": {"a": {"300 K": [0.021, 0.2, 2.0, null], "600 K": [0.016, 0.16, 1.5, 11], "900 K": [0.012, 0.12, 1.2, 9.1]}, "b": {"300 K": [0.03, 0.29, 2.8, 23], "600 K": [0.025, 0.25, 2.4, 20], "900 K": [0.02, 0.2, 2.0, 17]}, "c": {"300 K": [0.021, 0.2, 2.0, 19], "600 K": [0.019, 0.19, 1.9, 18], "900 K": [0.017, 0.17, 1.7, 16]}}, "fermi_level_above_the_conduction_band_bottom_eV": {"300 K": [-0.11, -0.04, 0.03, 0.16], "600 K": [-0.28, -0.16, -0.03, 0.14], "900 K": [-0.47, -0.29, -0.11, 0.1]}, "conductivity_mass_in_electron_masses": {"300 K": [1.2, 1.2, 1.2, 1.5], "600 K": [1.4, 1.4, 1.4, 1.7], "900 K": [1.7, 1.7, 1.7, 2.0]}, "seebeck_mass_in_electron_masses": {"300 K": [1.9, 1.9, 2.0, 2.3], "600 K": [2.1, 2.1, 2.1, 2.1], "900 K": [2.0, 2.0, 2.0, 2.0]}, "highest_power_factor_over_relaxation_time_1e10_W_per_m_K2_s": {"300 K": 9.9, "600 K": 24, "900 K": 31}, "doping_at_that_power_factor_per_cm3": {"300 K": 4e+20, "600 K": 5e+20, "900 K": 7e+20}, "seebeck_coefficient_at_that_power_factor_microvolt_per_K": {"300 K": -107, "600 K": -157, "900 K": -176}, "gap_of_these_bands_eV": 2.63}, "ground_state": {"method": "r²SCAN", "program": "dft", "energy_above_hull_meV_per_atom": 0, "magnetic_order": "none"}, "notes_on_the_results": {"notes": ["The bands have a gap of 2.63 eV, against a gap of 2.64 eV without spin–orbit coupling.", "The sums count the calculated bands' states within 1.2 eV of the band edges, with BoltzTraP2's limit on the Fermi function's argument (fd._FD_XMAX) set to 60. For the second set, our script finds the mean squared velocity at each energy in bins of 0.005 meV, on up to eight randomly shifted k-meshes.", "BoltzTraP2 interpolated the bands from 266 k-points that symmetry leaves distinct, and misses further points near the edges by about 3 meV. The crystal's lattice planes lie up to 12.6 Å apart, so each k-point near a band edge was put on a line of 12 across the zone, at right angles to those planes. As a check, the sums were repeated with lines of half as many, and with a Fourier series that is smoother from one line to the next, each time with other random shifts. That changes the given tables of Seebeck coefficients and conductivities by 5% or less, with a coefficient's size taken as at least 86 μV/K and at most 500. Any that it changes by over 5%, or doesn't give, is null, as is an axis's coefficient wherever its conductivity is. So is any mass or power factor that rests on one, or itself changes by over 10%, or whose best doping isn't settled."]}, "run_times": {"this_property": ["r²SCAN+SOC single point with band energies, 3 runs (28 atoms, 18 k-points): from 32 s (bands at 7 k-points) to 3.5 min (bands at 131 k-points) on 16 vCPUs (AMD EPYC), summing to 5.2 min.", "r²SCAN+SOC single point with band energies (28 atoms, 18 k-points, bands at 142 k-points): 8.3 min on 16 vCPUs (Intel Xeon).", "BoltzTraP2, band interpolation and Boltzmann transport, 3 runs (28 atoms, 52 bands): from 23 s to 29 s (both of those: 266 irreducible k-points) on 4 vCPUs (AMD EPYC), summing to 80 s.", "Together these used 3.7 vCPU-hours."]}}